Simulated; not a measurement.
{"formula": "Ta2VO6", "space_group": "C2/m", "property": "electronic permittivity and Born charges", "method": {"name": "HSE06 perturbation theory, with the ions held, on the structure from r²SCAN+U (U = 1 eV on V), in its magnetic order", "program": "dft", "known_error": "In our tests of HSE06 on 15 magnetic insulators, beside four in which it gave no value or didn't finish, the electronic permittivity was typically 6% from the measured one, and no crystal's mean error was much over 10%, except in two compounds of Eu, whose values were 20 and 51% too high."}, "notes": ["The indices and the reflectance, at normal incidence, hold well below the gap and above the vibrations, and the polarisability is by Clausius and Mossotti's relation. A single permittivity is a mean over directions, and the single index and the reflectance follow from the mean electronic permittivity. The principal indices are listed lowest first, and the birefringence is their spread.", "Tensors have x along a and y in the plane of a and b, and a Born tensor is that of the atom at its site's listed position, with a row for each direction of the field. An element's sites are numbered in the structure's order.", "The structure's stability wasn't tested in HSE06.", "The values leave out spin–orbit coupling.", "The remaining notes are on the crystal's structure and ground state.", "In our tests on oxides, the gap in r²SCAN with a U missed measured ones by 0.5 eV on average, and was about as often too wide as too narrow.", "r²SCAN+U can choose the wrong magnetic order, or give one to a crystal that really has none."], "caution": "The crystal's structure or ground state is in some doubt; see the notes after the results.", "structure": {"cell": {"a": 9.879, "b": 3.739, "c": 6.822, "beta": 116.26}, "sites": [["Ta", "4i", 0.1814, 0, 0.6399], ["V", "2a", 0, 0, 0], ["O", "4i", 0.0158, 0, 0.7009], ["O", "4i", 0.3032, 0, 0.4352], ["O", "4i", 0.3497, 0, 0.9013]], "relaxed_in": "r²SCAN+U (U = 1 eV on V)", "starting_structure": "a calculated one from the Open Quantum Materials Database"}, "values": {"electronic_permittivity": 4.14, "refractive_index": 2.03, "principal_refractive_indices": [1.979, 1.997, 2.125], "birefringence": 0.146, "reflectance_below_the_gap": 0.116, "electronic_polarisability_Å3_per_formula_unit": 13.8, "electronic_permittivity_tensor": [[4.45, 0, 0.19], [0, 3.99, 0], [0.19, 0, 3.98]], "born_charges_e": [{"site": "Ta", "mean": 5.69, "tensor": [[6.17, 0, 1.04], [0, 5.98, 0], [0.6, 0, 4.9]]}, {"site": "V", "mean": 2.32, "tensor": [[2.26, 0, -0.34], [0, 2.32, 0], [0.23, 0, 2.39]]}, {"site": "O1", "mean": -2.17, "tensor": [[-3.53, 0, -0.1], [0, -0.99, 0], [-0.08, 0, -1.99]]}, {"site": "O2", "mean": -2.62, "tensor": [[-1.89, 0, 0.5], [0, -4.53, 0], [0.57, 0, -1.45]]}, {"site": "O3", "mean": -2.05, "tensor": [[-1.89, 0, -1.26], [0, -1.62, 0], [-1.21, 0, -2.65]]}]}, "ground_state": {"method": "r²SCAN+U", "program": "dft", "energy_above_hull_meV_per_atom": 91, "magnetic_order": "antiferromagnetic"}, "notes_on_the_results": {"notes": ["The remaining notes are on the crystal's structure and ground state.", "The crystal lies 91 meV per atom above another structure of this formula, a measured one (COD 1001151) in space group P4_2/mnm."]}, "run_times": {"this_property": ["HSE06 single point (18 atoms, 25 k-points, spin-polarised): 24 s on 16 vCPUs (AMD EPYC).", "HSE06 DFPT permittivity and Born charges with their ground state (18 atoms, 25 k-points, spin-polarised): 9.4 min on 32 vCPUs (Intel Xeon).", "Together these used 5.1 vCPU-hours."]}}